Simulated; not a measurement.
{"formula": "C5H9EuN2O8", "space_group": "C222_1", "property": "electric field gradients and quadrupole couplings", "method": {"name": "r²SCAN+rVV10", "program": "dft", "known_error": "In our tests on 74 crystals, none a known magnet or with a U, 83 quadrupole couplings lay typically 10% from the measured ones, but small ones can be far off, and in four salts with nearly degenerate d orbitals Fe's Mössbauer splittings were mostly 1.6 to 3 times too large."}, "notes": ["The gradients are for atoms at rest. Vzz is the tensor's principal value of largest size. A coupling is the size of eQVzz/h, for the isotope's tabulated quadrupole moment Q (Stone, IAEA, INDC(NDS)-0833, 2021). A site's number counts its element's sites in the structure's order.", "Spin–orbit coupling is left out, which can move the gradients at and beside Eu. In our tests it moved some heavy elements' by next to nothing, and Bi's in Bi₂Se₃ by over half.", "The gradients are those of the magnetic state, whose order, uneven filling of the orbitals or slight distortion can give a site a gradient or an asymmetry that the structure's symmetry forbids. Where it makes a site's atoms differ, the largest is given. An NQR line leaves out the hyperfine field of that order, which would split it.", "Our tests had no ²H, and no ¹⁴N in a molecule. Where water or a CH₃, NH₃ or NH₄ group turns, a measured coupling is an average, and can be far smaller.", "The remaining notes are on the crystal's structure and ground state.", "r²SCAN puts Eu's filled 4f levels too high, which narrows the gap of a compound of divalent Eu or closes it, and its volume can be 5% too small. It also binds trivalent Eu too weakly, by about 0.6 eV for each Eu atom beyond its usual error, in our test against measurement.", "Beside the open 4f shell of trivalent Ce, Eu or Yb, the gap in r²SCAN+rVV10 usually opens at the 4f levels, and was 4 to 8 times too narrow in our tests on five oxides.", "r²SCAN+rVV10 can choose the wrong magnetic order, or give one to a crystal that really has none."], "caution": "The crystal's structure or ground state is in some doubt; see the notes after the results.", "structure": {"cell": {"a": 6.692, "b": 18.586, "c": 8.54}, "sites": [["N", "8c", 0.1391, 0.0591, 0.3315], ["H", "4a", 0.2608, 0, 0], ["H", "4b", 0, 0.1502, 0.25], ["H", "4b", 0, 0.8111, 0.25], ["H", "8c", 0.1578, 0.0047, 0.3268], ["H", "8c", 0.2042, 0.214, 0.0471], ["H", "8c", 0.2345, 0.09, 0.3963], ["Eu", "4b", 0, 0.3564, 0.25], ["C", "4a", 0.426, 0, 0], ["C", "4b", 0, 0.0916, 0.25], ["C", "4b", 0, 0.8705, 0.25], ["C", "8c", 0.2348, 0.26, 0.9682], ["O", "8c", 0.0158, 0.4522, 0.0753], ["O", "8c", 0.1613, 0.0979, 0.7806], ["O", "8c", 0.1772, 0.321, 0.0116], ["O", "8c", 0.1749, 0.2521, 0.3422]], "relaxed_in": "r²SCAN+rVV10", "starting_structure": "a measured one from the Crystallography Open Database"}, "values": {"sites": {"N": {"Vzz_1e21_V_per_m2": -5.2, "asymmetry": 0.45, "Vzz_axis": "at 89° to the line to its nearest atom, an H", "isotope": "14N", "quadrupole_coupling_size_MHz": 2.57, "highest_NQR_line_MHz": 2.22}, "H1": {"Vzz_1e21_V_per_m2": 2.51, "asymmetry": 0.01, "isotope": "2H", "quadrupole_coupling_size_MHz": 0.174, "highest_NQR_line_MHz": 0.131}, "H2": {"Vzz_1e21_V_per_m2": 2.48, "asymmetry": 0.04, "isotope": "2H", "quadrupole_coupling_size_MHz": 0.172, "highest_NQR_line_MHz": 0.13}, "H3": {"Vzz_1e21_V_per_m2": 2.51, "asymmetry": 0.02, "isotope": "2H", "quadrupole_coupling_size_MHz": 0.173, "highest_NQR_line_MHz": 0.131}, "H4": {"Vzz_1e21_V_per_m2": 3.22, "asymmetry": 0.14, "isotope": "2H", "quadrupole_coupling_size_MHz": 0.223, "highest_NQR_line_MHz": 0.175}, "H5": {"Vzz_1e21_V_per_m2": 2.5, "asymmetry": 0.04, "isotope": "2H", "quadrupole_coupling_size_MHz": 0.173, "highest_NQR_line_MHz": 0.131}, "H6": {"Vzz_1e21_V_per_m2": 3.11, "asymmetry": 0.15, "isotope": "2H", "quadrupole_coupling_size_MHz": 0.215, "highest_NQR_line_MHz": 0.169}, "Eu": {"Vzz_1e21_V_per_m2": null}, "C1": {"Vzz_1e21_V_per_m2": 4.21, "asymmetry": 0.45}, "C2": {"Vzz_1e21_V_per_m2": 4.34, "asymmetry": 0.63}, "C3": {"Vzz_1e21_V_per_m2": 4.29, "asymmetry": 0.42}, "C4": {"Vzz_1e21_V_per_m2": 4.15, "asymmetry": 0.4}, "O1": {"Vzz_1e21_V_per_m2": -12.5, "asymmetry": 0.52, "isotope": "17O", "quadrupole_coupling_size_MHz": 7.71, "highest_NQR_line_MHz": 2.21}, "O2": {"Vzz_1e21_V_per_m2": -11.6, "asymmetry": 0.55, "isotope": "17O", "quadrupole_coupling_size_MHz": 7.16, "highest_NQR_line_MHz": 2.04}, "O3": {"Vzz_1e21_V_per_m2": -12.1, "asymmetry": 0.51, "isotope": "17O", "quadrupole_coupling_size_MHz": 7.47, "highest_NQR_line_MHz": 2.14}, "O4": {"Vzz_1e21_V_per_m2": -12.2, "asymmetry": 0.53, "isotope": "17O", "quadrupole_coupling_size_MHz": 7.53, "highest_NQR_line_MHz": 2.15}}}, "ground_state": {"method": "r²SCAN+rVV10", "program": "dft", "energy_above_hull_meV_per_atom": 131, "magnetic_order": "ferromagnetic", "kind_of_order_is_decided_in_this_method": false}, "notes_on_the_results": {"notes": ["In 10²¹ V/m², Vzz comes out as +10.3 (asymmetry 0.62) at Eu. That isn't given as a value, since the f shell isn't half full, and this calculation can't be relied on for which of its orbitals are filled.", "By Löwdin's projections, N's p orbital along the axis of Vzz holds 1.57 electrons, and the two across it 1.30 each on average. These counts move charge from anions to cations, so they compare only between sites with like neighbours, and to about 0.03 electron. They can explain a change of tens of percent in a gradient, but no smaller one.", "The remaining notes are on the crystal's structure and ground state.", "Its Eu has a moment of about 6 μB, which marks it as trivalent, or nearly so. The real trivalent ion has no moment in its ground state, since its orbital moment, which is left out here, cancels its spin. r²SCAN+rVV10 also puts its one empty majority-spin 4f level at or just above the Fermi level, which closes any real gap or makes it far too narrow.", "The magnetic order is undecided, since the lowest states are too close to rank with confidence."]}, "run_times": {"this_property": ["r²SCAN+rVV10 single point with electric field gradients (50 atoms, 72 k-points, spin-polarised): 1.7 min on 16 vCPUs (AMD EPYC).", "r²SCAN+rVV10 single point (50 atoms, 72 k-points, spin-polarised): 2.0 min on 16 vCPUs (AMD EPYC).", "Together these used 59 vCPU-minutes."]}}